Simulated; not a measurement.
{"formula": "RuGa3", "space_group": "P4_2/mnm", "property": "refractive index and optical absorption", "method": {"name": "r²SCAN by independent particles, moved to HSE06's gap, without excitons, local fields, phonons or spin–orbit coupling", "program": "dft", "known_error": "In our tests on 54 crystals with direct gaps over 1.2 eV, it missed the refractive index measured below the gap by 3% on average, while Abbe numbers were about a quarter too high, and absorption near the edge was often only half the measured."}, "notes": ["The onsets share the error of HSE06's gap. In our tests on 13 compounds of Ru, Rh or Os without moments, to which it gave under 2.3 eV, HSE06's gap was always wider than the measured one, by 0.35 eV on average.", "Coordinates of k are in the reciprocal axes of the conventional cell.", "The remaining notes are on the crystal's structure and ground state.", "In an intermetallic compound, boride, carbide or silicide of a transition metal, the gap in r²SCAN can be too wide as well as too narrow."], "caution": "Some of these results are doubtful; see the notes after them.", "structure": {"cell": {"a": 6.46, "c": 6.728}, "sites": [["Ru", "4f", 0.1598, 0.1598, 0], ["Ga", "4c", 0, 0.5, 0], ["Ga", "8j", 0.3455, 0.3455, 0.2655]], "relaxed_in": "r²SCAN", "starting_structure": "a measured one from the Crystallography Open Database"}, "values": {"refractive_index_at_long_wavelengths": 4.03, "electronic_permittivity": 16.2, "refractive_index_at_589_nm": 4.67, "refractive_index_at_589_nm_by_polarisation": {"across c": 4.84, "along c": 4.31}, "birefringence_at_long_wavelengths": 0.119, "birefringence_at_589_nm": 0.528, "abbe_number": null, "onset_of_direct_absorption_at_1_per_μm_eV": 1.29, "onset_above_band_gap_eV": 0.49, "onset_of_direct_absorption_at_10_per_μm_eV": 1.61, "direct_absorption_at_589_nm_per_μm": 12, "efficiency_of_an_ideal_solar_cell_0.5_μm_thick_by_direct_absorption_percent": 16.9}, "ground_state": {"method": "r²SCAN", "program": "dft", "energy_above_hull_meV_per_atom": 0, "magnetic_order": "none"}, "notes_on_the_results": {"notes": ["Every transition is moved up by 0.31 eV, which makes the least direct gap 1.23 eV, as in HSE06. The band gap in HSE06 is 0.80 eV, and without phonons nothing is absorbed between the two.", "The transition across r²SCAN's least direct gap, at a point near k = (0.43, 0.43, 0.5), is forbidden or nearly so: its Kane energy 2|p|²/m is under 0.01 eV. The first transition at that point whose mean Kane energy is 1 eV or more lies 0.09 eV higher.", "Some polarisation reaches 1 per μm at 1.29 eV, and at 1.43 eV all of them do, a spread of 0.15 eV. By axis, it is first reached at 1.29 eV across c and 1.43 eV along c.", "Up to 8 eV, the mean ε₂, smoothed, has peaks of 9.2 at 1.8 eV, 19 at 3.0 eV and 22 at 3.8 eV.", "Light of 589 nm lies above the direct gap, so the index there is the real part of a complex one, which we haven't tested and which can change fast with the wavelength. The mean index rises by 0.4608 from 656 to 486 nm, for an Abbe number of 8.0, which doesn't count, since the crystal absorbs at or near those wavelengths.", "Sunlight (AM1.5G) offers 54.5 mA/cm² above the band gap of 0.80 eV, of which a film 500 nm thick on a mirror, with no reflection at its front, absorbs 36.2. With only the radiative loss of a perfect absorber with that gap, a film's efficiency would be 16.9%. That counts only direct absorption. With so indirect a gap a real film also absorbs with a phonon's help, as silicon does, and could be far more efficient."]}, "run_times": {"this_property": ["HSE06 single point with band energies (16 atoms, 54 k-points, bands at 5 k-points): 2.2 min on 16 vCPUs (Intel Xeon).", "r²SCAN single point with independent-particle optics, 2 runs (16 atoms, 108 k-points): 24 s (1 k-point for the optics, 42 empty bands) and 6.8 min (77 empty bands) on 4 vCPUs (AMD EPYC).", "Together these used 64 vCPU-minutes."]}}